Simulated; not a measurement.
{"formula": "Ba2CaIn2As4", "space_group": "C2/m", "property": "Seebeck coefficient against doping and temperature", "of": {"carriers": "electrons"}, "method": {"name": "Boltzmann equation at a constant relaxation time, on r²SCAN's bands with spin–orbit coupling and without rVV10", "program": "The DFT code and BoltzTraP2 26.3.1", "known_error": "In our tests on 18 doped crystals with gaps under 1 eV in r²SCAN, it missed 76 measured coefficients by 24 μV/K in the median, and nine in ten by under 100."}, "notes": ["BoltzTraP2 interpolated the bands from 473 k-points that symmetry leaves distinct, and misses further points near the edges by about 1 meV.", "The undoped values hang on the gap, and the coefficient above all on the assumption that electrons and holes have the same relaxation time. At 300 K they hold only for a perfect crystal, since a real one's defects can outnumber so few carriers.", "Each mass is that of one parabolic band with as many electrons and the same conductivity or Seebeck coefficient. Those are of the electrons alone, and count the undoped crystal's own among them.", "While one sign of carrier conducts, the coefficient depends on how the relaxation time changes with energy, and not on its length. The second set of values has scattering in proportion to the density of states, which in doped crystals missed measurements by more, nearly always falling short, and sometimes had the wrong sign.", "Doping only moves the Fermi level in the static crystal's bands, which is crude at 10²¹ per cm³. Phonon drag and polarons are left out, and whether the crystal can be so doped or so heated isn't calculated."], "caution": "Some of these results are doubtful; see the notes after them.", "structure": {"cell": {"a": 16.334, "b": 4.285, "c": 7.789, "beta": 108.65}, "sites": [["Ba", "4i", 0.1224, 0, 0.5502], ["Ca", "2a", 0, 0, 0], ["In", "4i", 0.3339, 0, 0.0109], ["As", "4i", 0.2136, 0, 0.2073], ["As", "4i", 0.4827, 0, 0.2579]], "relaxed_in": "r²SCAN+rVV10", "starting_structure": "a calculated one from the Alexandria database"}, "values": {"net_doping_per_cm3": [1e+18, 1e+19, 1e+20, 1e+21], "seebeck_coefficient_microvolt_per_K": {"300 K": [-374, -189, -84, -14], "600 K": [-361, -303, -153, -34], "900 K": [-144, -269, -200, -57]}, "seebeck_coefficient_with_scattering_by_density_of_states_microvolt_per_K": {"300 K": [-315, -133, -7, -21], "600 K": [-370, -213, -58, -24], "900 K": [-262, -243, -108, -26]}, "seebeck_coefficient_by_axis_microvolt_per_K": {"best conducting": {"300 K": [-376, -191, -95, -14], "600 K": [-472, -318, -169, -32], "900 K": [-380, -360, -215, -51]}, "second": {"300 K": [-368, -181, -51, -14], "600 K": [-173, -261, -97, -49], "900 K": [242, -47, -138, -91]}, "third": {"300 K": [-384, -199, -84, 6], "600 K": [-148, -291, -137, -47], "900 K": [-160, -127, -173, -115]}}, "conductivity_over_relaxation_time_1e18_per_ohm_m_s": {"300 K": [0.1, 0.97, 7.9, 47], "600 K": [0.12, 0.84, 7.3, 46], "900 K": [0.66, 1.0, 6.6, 44]}, "conductivity_over_relaxation_time_by_axis_1e18_per_ohm_m_s": {"best conducting": {"300 K": [0.2, 1.9, 17, 130], "600 K": [0.23, 1.7, 16, 120], "900 K": [1.1, 2.1, 15, 110]}, "second": {"300 K": [0.085, 0.81, 5.3, 8.1], "600 K": [0.1, 0.6, 4.1, 9.2], "900 K": [0.69, 0.7, 3.1, 11]}, "third": {"300 K": [0.018, 0.18, 1.7, 3.9], "600 K": [0.032, 0.16, 1.4, 4.6], "900 K": [0.18, 0.25, 1.2, 5.9]}}, "undoped_seebeck_coefficient_microvolt_per_K": {"300 K": -341, "600 K": -167, "900 K": -118}, "undoped_seebeck_coefficient_with_scattering_by_density_of_states_microvolt_per_K": {"300 K": -774, "600 K": -389, "900 K": -261}, "undoped_seebeck_coefficient_by_axis_microvolt_per_K": {"best conducting": {"300 K": -825, "600 K": -487, "900 K": -378}, "second": {"300 K": 222, "600 K": 254, "900 K": 272}, "third": {"300 K": -218, "600 K": -182, "900 K": -160}}, "undoped_conductivity_over_relaxation_time_1e18_per_ohm_m_s": {"300 K": 0.00028, "600 K": 0.077, "900 K": 0.64}, "undoped_conductivity_over_relaxation_time_by_axis_1e18_per_ohm_m_s": {"best conducting": {"300 K": 0.00041, "600 K": 0.12, "900 K": 1.0}, "second": {"300 K": 0.00033, "600 K": 0.091, "900 K": 0.71}, "third": {"300 K": 9.5e-05, "600 K": 0.024, "900 K": 0.17}}, "undoped_carriers_of_each_sign_per_cm3": {"300 K": 2000000000000000.0, "600 K": 6.4e+17, "900 K": 6.1e+18}, "fermi_level_above_the_conduction_band_bottom_eV": {"300 K": [-0.05, 0.02, 0.16, 0.44], "600 K": [-0.15, -0.03, 0.13, 0.44], "900 K": [-0.16, -0.1, 0.08, 0.43]}, "conductivity_mass_in_electron_masses": {"300 K": [0.28, 0.29, 0.36, 0.6], "600 K": [0.33, 0.34, 0.39, 0.62], "900 K": [0.39, 0.39, 0.43, 0.65]}, "seebeck_mass_in_electron_masses": {"300 K": [0.39, 0.4, 0.64, 0.46], "600 K": [0.51, 0.53, 0.68, 0.56], "900 K": [0.63, 0.63, 0.7, 0.65]}, "highest_power_factor_over_relaxation_time_1e10_W_per_m_K2_s": {"300 K": 6.9, "600 K": 19, "900 K": 30}, "doping_at_that_power_factor_per_cm3": {"300 K": 2e+20, "600 K": 2e+20, "900 K": 2e+20}, "seebeck_coefficient_at_that_power_factor_microvolt_per_K": {"300 K": -66, "600 K": -117, "900 K": -146}, "with_a_coefficient_of_at_least_100_microvolt_per_K": {"highest_power_factor_over_relaxation_time_1e10_W_per_m_K2_s": {"300 K": 4.3}, "doping_at_that_power_factor_per_cm3": {"300 K": 5e+19}, "seebeck_coefficient_at_that_power_factor_microvolt_per_K": {"300 K": -101}}, "gap_of_these_bands_eV": 0.48}, "ground_state": {"method": "r²SCAN+rVV10", "program": "dft", "energy_above_hull_meV_per_atom": 8, "magnetic_order": "none"}, "notes_on_the_results": {"notes": ["The undoped crystal's own electrons and holes change the coefficient by 10 μV/K or more up to 10¹⁸ per cm³ at 600 K and up to 10¹⁹ at 900 K, and the second set's often at heavier doping and lower temperature too. Those values hang on the gap, and on giving electrons and holes the same relaxation time. r²SCAN usually makes a gap too narrow. HSE06 gives these bands a gap of 0.76 eV.", "The bands have a gap of 0.48 eV, against a gap of 0.48 eV without spin–orbit coupling.", "Within 0.3 eV of their bottom, the conduction bands have minima at the zone-boundary point k = (1, 0, −0.5) (one valley) and at the zone-boundary point k = (1, 0, 0) (one valley, 0.14 eV higher). Here k is in the reciprocal axes of the conventional cell. Valleys with a barrier of under 15 meV between them count as one.", "The values without an axis are for grains of all orientations side by side. In so low a symmetry the axes are the conductivity's principal ones, which are found anew at each doping and temperature. It can conduct under 5% as well along the third as it does at best, so the coefficient there is of little use, and a few carriers of the other sign can set it.", "The highest power factor is sought among the dopings of 10¹⁷ to 10²¹ per cm³ that give the coefficient the carriers' own sign, and leave the Fermi level within 0.5 eV of the gap. At 300 K its coefficient is under 100 μV/K in size, so the carriers' own conduction of heat would leave a poor thermoelectric.", "The remaining notes are on the crystal's structure and ground state.", "In r²SCAN+rVV10, a gap as narrow as this crystal's is often half the real one, or less."]}, "run_times": {"this_property": ["r²SCAN single point, 2 runs (9 atoms): 9 s (36 k-points) and 17 s (160 k-points) on 4 vCPUs (AMD EPYC).", "r²SCAN single point with band energies (9 atoms, 96 k-points, bands at 178 k-points): 16 s on 16 vCPUs (AMD EPYC).", "r²SCAN single point with band energies (9 atoms, 96 k-points, bands at 40 k-points): 16 s on 4 vCPUs (AMD EPYC).", "r²SCAN+SOC single point with band energies, 3 runs (9 atoms, 80 k-points): from 29 s (bands at 50 k-points) to 99 s (bands at 193 k-points) on 16 vCPUs (Intel Xeon), summing to 3.5 min.", "BoltzTraP2, band interpolation and Boltzmann transport (9 atoms, 8 bands, 473 irreducible k-points): 4 s on 4 vCPUs (AMD EPYC).", "BoltzTraP2, band interpolation and search for valleys (9 atoms, 8 bands, 473 irreducible k-points): 4 s on 4 vCPUs (AMD EPYC).", "Together these used 64 vCPU-minutes."]}}